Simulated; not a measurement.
{"material": "P6₃/mmc AuSn(10-11) on I4/mmm MoSi₂(001)", "family": "joints between two conductors", "design": {"substrate": "MoSi2", "film": "AuSn", "fit": 1}, "method": "One abrupt interface between two stoichiometric slabs in vacuum, at 0 K, with the film strained to the substrate. Indices are on the axes of each space group's standard setting. Each crystal was relaxed beforehand in r²SCAN+rVV10 in VASP. The learned potential PET-MAD ranked its faces and endings, and with D3 chose the arrangement, and but for magnetic metals and some other magnets set the film's thinning and inner displacements and each slab's far face, which DFT holds as they are. r²SCAN+rVV10 in our DFT code (PAW, 480 eV, dipole correction) relaxed up to 6 Å on each side of the interface, and the same atoms of each slab alone, for up to three pairs of endings. The values are those of the pair with the highest work of separation less the cost of its two cuts, which is the potential's less what the bare slabs gain in DFT.", "check_against_measurements": {"summary": "The works were compared with published values for 30 pairs. The 6 pairs of solid elements, whose values rest on estimated surface energies, were 0.27 J/m² off (root mean square), but the 24 of a metal on a carbide, nitride or boride, mostly measured as liquid drops and then raised by 28% (the median by which the solid metals' calculated surface energies exceed their liquids' measured surface tensions), were 1.3 J/m² too high on average, and their differences hardly beat predicting none (1.15 against 1.26 J/m²). The work functions of 41 faces, nearly all of elements, were 0.31 eV off, and 0.11 eV too low on average. Works between other compounds, and the distance, are unchecked. About a fifth of the library was added after this comparison: most of its magnets, ordered alloys and semimetals, every crystal of over 24 atoms, and those with Pr, Nd or a noble gas.", "properties": {"work of separation": {"bar": "missed, with an error in a change of 1.18 J/m², against a bar of 0.45 and 1.44 for predicting no change", "least_change_taken_as_resolved": "1.45 J/m²"}, "contact potential": {"bar": "missed, with an error in a change of 0.41 eV, against a bar of 0.30 and 0.82 for predicting no change", "least_change_taken_as_resolved": "0.45 eV"}}}, "warnings": ["Nothing tests how far the two crystals would react in time, or whether this interface could be grown. Other faces, endings or oxygen contents can give very different values."], "substrate": {"formula": "MoSi2", "space_group": "I4/mmm", "lattice_lengths_A": [3.198, 3.198, 7.817], "face": "(001)", "cells_in_the_ending": 1, "outer_planes_before_relaxing": "Si, Mo at 1.3 Å, Si at 2.6 Å", "on_the_relaxed_bare_face": "each element's outermost atom lies at a depth of 0.0 Å for Si and 1.2 Å for Mo", "bare_work_function_eV": 4.6}, "film": {"formula": "AuSn", "space_group": "P6_3/mmc", "lattice_lengths_A": [4.334, 4.334, 5.586], "face": "(10-11)", "cells_in_the_ending": 1, "outer_planes_before_relaxing": "Au, AuSn at 1.4 Å, Sn at 1.8 Å", "on_the_relaxed_bare_face": "each element's outermost atom lies at a depth of 0.0 Å for Au and 0.5 Å for Sn", "note": "The lattice lengths are the unstrained crystal's, and the bare levels the strained film's.", "bare_work_function_eV": 4.64}, "fit": "1 cell of AuSn(10-11) on 3 of MoSi₂(001), with [1-210] along [110], in 30.7 Å² and 43 atoms; the film is strained by +4.3% and +0.8% in the plane and −3.0% along its normal", "values": {"work_of_separation_J_per_m2": 2.05, "shortest_distance_across_A": 2.48, "contact_potential_eV": 0.04}, "standard_errors": {"work_of_separation_J_per_m2": 0.01, "contact_potential_eV": 0.12}, "definitions": {"work_of_separation_J_per_m2": "The energy to part the interface into two relaxed slabs, with the film still strained.", "shortest_distance_across_A": "The shortest distance between an atom of the substrate and one of the film.", "contact_potential_eV": "The film's work function less the substrate's, on the bare faces that join.", "standard_errors": "Rough allowances for tied endings, a field in a slab, charge in r²SCAN's bands or a semimetal's gap on the k-mesh. They aren't statistical, and leave out the method's own error."}, "search": ["the learned potential PET-MAD, with D3's dispersion, relaxed 32 placings of 2 pairs of endings, and has a work of separation of 2.04 J/m² for this one", "MoSi₂ ends, before relaxing and in one cell of its face, in Si, Mo at 1.3 Å, Si at 2.6 Å", "AuSn ends, before relaxing and in one cell of its face, in Au, AuSn at 1.4 Å, Sn at 1.8 Å"], "other_endings": ["in the same DFT with AuSn ending in AuSn, Sn at 0.5 Å, Au at 1.8 Å, which ranks 0.03 J/m² behind: contact potential −0.20 eV and work of separation 2.03 J/m², with a bare work function of 4.40 eV for AuSn and Au–Si nearest across (its joined cell's furthest atom, of Sn, moved 0.38 Å)", "another pair of endings ties with the first, in this ranking or in the potential's alone, so its values could have come first"], "bonding": "shortest distance across 2.48 Å (Au–Si, the film's atom first); contacts within 1.17 times their covalent radii and 0.7 Å of both atoms' shortest: Au–Si 9.8 per nm² at 2.48–2.50 Å, Sn–Si 3.3 per nm² at 2.91 Å, Au–Mo 3.3 per nm² at 3.00 Å", "structure": {"cell_A": [[3.198, 3.198, 0.0], [-6.396, 3.198, 0.0], [0.0, 0.0, 35.84]], "symbols": "Si Mo Si Si Mo Si Si Mo Si Si Mo Si Si Mo Si Si Mo Si Si Mo Si Si Mo Si Si Mo Si Sn Au Sn Au Sn Au Sn Au Sn Au Sn Au Sn Au Sn Au", "substrate_atoms": 27, "positions_from_the_learned_potential_A": [[-1.6, 4.79, 6.82], [-3.2, 3.2, 8.06], [-1.6, 4.8, 9.32], [-3.2, 3.2, 10.62], [-1.6, 4.8, 11.89], [-3.2, 3.2, 13.18], [-1.6, 4.81, 14.5], [-3.2, 3.2, 15.74], [-1.6, 4.8, 17.11], [-4.79, 4.79, 6.82], [-3.2, 6.39, 8.06], [-4.8, 4.8, 9.32], [-0.0, 0.0, 10.62], [1.6, 1.6, 11.89], [-3.2, 6.39, 13.18], [1.6, 1.61, 14.46], [0.0, 0.01, 15.74], [-4.79, 4.76, 16.96], [-1.6, 1.6, 6.82], [-0.0, 3.2, 8.06], [-1.6, 1.6, 9.32], [-0.0, 3.2, 10.62], [-1.6, 1.6, 11.89], [-0.0, 3.2, 13.18], [-1.59, 1.6, 14.46], [-0.0, 3.21, 15.73], [-1.59, 1.66, 17.0], [-4.13, 3.92, 29.02], [-1.23, 4.21, 28.78], [-1.72, 1.51, 28.74], [-3.1, 6.1, 27.45], [-1.31, 4.29, 26.02], [-1.61, 1.4, 25.88], [1.29, 1.7, 25.75], [-3.31, 3.1, 24.36], [-1.44, 1.28, 23.08], [1.48, 1.61, 22.88], [-2.1, 5.13, 22.59], [-0.26, 3.32, 21.5], [-5.1, 4.38, 20.15], [-1.72, 4.84, 19.58], [-2.17, 2.09, 19.79], [2.41, 3.14, 18.66]], "relaxed_positions_A": [[-1.6, 4.79, 6.82], [-3.2, 3.2, 8.06], [-1.6, 4.8, 9.32], [-3.2, 3.2, 10.62], [-1.6, 4.8, 11.89], [-3.2, 3.2, 13.2], [-1.61, 4.8, 14.52], [-3.2, 3.19, 15.79], [-1.62, 4.78, 17.14], [-4.79, 4.79, 6.82], [-3.2, 6.39, 8.06], [-4.8, 4.8, 9.32], [-0.0, 0.0, 10.62], [1.6, 1.6, 11.89], [-3.19, 6.39, 13.19], [1.59, 1.6, 14.5], [-0.0, 0.0, 15.78], [-4.81, 4.75, 16.99], [-1.6, 1.6, 6.82], [-0.0, 3.2, 8.06], [-1.6, 1.6, 9.32], [-0.0, 3.2, 10.62], [-1.6, 1.6, 11.89], [-0.0, 3.2, 13.2], [-1.59, 1.61, 14.5], [0.0, 3.22, 15.77], [-1.58, 1.67, 17.01], [-4.11, 3.94, 29.03], [-1.21, 4.23, 28.8], [-1.7, 1.53, 28.76], [-3.08, 6.11, 27.47], [-1.29, 4.31, 26.03], [-1.6, 1.42, 25.89], [1.31, 1.72, 25.77], [-3.29, 3.12, 24.38], [-1.44, 1.25, 23.1], [1.45, 1.58, 22.9], [-2.12, 5.13, 22.63], [-0.28, 3.3, 21.49], [-5.03, 4.36, 20.15], [-1.83, 4.81, 19.63], [-2.25, 2.08, 19.82], [2.4, 3.2, 18.67]], "largest_force_eV_per_A": 0.031}, "run_times": ["structure search with the learned potential PET-MAD and D3 (43 atoms): 144 s on 16 vCPUs (AMD EPYC).", "r²SCAN+rVV10 relaxation of a slab in our DFT code, 5 runs (16 to 43 atoms): 30 to 184 s each on 16 vCPUs (AMD EPYC).", "r²SCAN+rVV10 single point of a slab in our DFT code, 5 runs (16 to 43 atoms): 29 to 84 s each on 16 vCPUs (AMD EPYC)."]}